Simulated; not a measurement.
{"formula": "Ce7Ni3", "space_group": "P6_3mc", "property": "a calculation that gave no result", "of": "relaxed structure and ground state", "method": {"name": "r²SCAN", "program": "VASP 6.6.1", "in_general": "The crystal is relaxed with density functional theory in VASP, a plane-wave PAW code, using r²SCAN, a meta-GGA functional, with spin. DFT starts from a learned potential's guess (PET-MAD or PET-OMat) where that lies near the starting structure, and from the starting structure too where the guess goes far. A few collinear magnetic orders are tried wherever a moment survives, and the relaxation keeps the starting symmetry unless such an order lowers it. All this is at 0 K, for perfectly ordered crystals, without zero-point energy, spin–orbit coupling, a Hubbard U or long-range dispersion forces. VASP gives the energies, forces and stresses, and our own optimiser moves the atoms and the cell, with the stress corrected for the finite cutoff."}, "notes": ["Its times may leave out other runs that it had begun."], "structure": {"relaxed_in": null, "starting_structure": "a measured one from the Crystallography Open Database", "before_relaxation": {"space_group": "P6_3mc", "cell": {"a": 9.92, "c": 6.33}, "sites": [["Ce", "2b", "1/3", "2/3", 0], ["Ce", "6c", 0.125, 0.875, 0.2112], ["Ce", "6c", 0.4609, 0.5391, 0.5123], ["Ni", "6c", 0.1882, 0.8118, 0.7608]]}}, "notes_on_the_results": {"notes": ["It was stopped before it finished."]}, "run_times": {"this_calculation": ["VASP, r²SCAN single point (20 atoms, 12 k-points, spin-polarised, light settings): 48 min on 4 vCPUs (AMD EPYC).", "The learned potential PET-OMat, finite-difference Hessian to precondition DFT's relaxation (20 atoms): 10 s on 4 vCPUs (Intel Xeon).", "VASP, r²SCAN relaxation, unfinished (20 atoms, 80 k-points, spin-polarised): 6.0 h on 16 vCPUs (AMD EPYC).", "VASP, r²SCAN single point, unfinished (20 atoms, 12 k-points, spin-polarised, light settings): 6.0 h on 4 vCPUs (AMD EPYC).", "Together these used 123 vCPU-hours."]}}